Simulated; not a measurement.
{"formula": "Li2SO4·H2O", "space_group": "P2_1", "property": "an insulator's gap by self-consistent GW, with excitons in the screening", "method": {"name": "QSGW with the vertex, starting from the crystal as relaxed in r²SCAN", "program": "VASP 6.6.1; our DFT code", "as_run": ["QSGW with the vertex, by VASP on top of our DFT code's G₀W₀, on the structure that r²SCAN relaxed in our DFT code, without spin–orbit coupling or phonons. Starting from HSE06, the levels and orbitals are iterated in both G and the screening, first plainly and then with the attraction between electrons and holes in the screening."], "by_quantity": ["band gap, least direct gap: QSGW with the vertex"], "in_general": "Quasiparticle self-consistent GW, with a vertex that adds the attraction between electrons and holes to its screening, and so removes most of plain QSGW's excess. A like method missed measured gaps by 0.3 eV on average over 101 crystals (Großmann and colleagues, 2025). Spin–orbit coupling and phonons, which both narrow gaps, are left out. Our DFT code calculates the first step and VASP the further cycles. Our own scripts extrapolate the first step in plane waves and k-points, add the cycles' change, corrected for their coarse mesh, and interpolate onto denser bands.", "caveats": ["The vertex's step is from 9 k-points, with 40 filled bands and 27 empty ones. The numerical error is about ±0.49 eV, its largest part from the vertex's bands and cycles."]}, "notes": ["QSGW with the vertex, by VASP on top of our DFT code's G₀W₀, on the structure that r²SCAN relaxed in our DFT code, without spin–orbit coupling or phonons. Starting from HSE06, the levels and orbitals are iterated in both G and the screening, first plainly and then with the attraction between electrons and holes in the screening.", "The attraction between electrons and holes makes the electrons screen more strongly, and that is what narrows the gap."], "caution": "Some of these results are doubtful; see the notes after them.", "structure": {"cell": {"a": 5.457, "b": 4.82, "c": 8.134, "beta": 107.05}, "sites": [["Li", "2a", 0.0593, 0, 0.3953], ["Li", "2a", 0.1959, 0.5099, 0.0068], ["H", "2a", 0.4719, 0.8927, 0.3149], ["H", "2a", 0.4931, 0.6348, 0.5485], ["S", "2a", 0.209, 0.0122, 0.7919], ["O", "2a", 0.0645, 0.124, 0.621], ["O", "2a", 0.1028, 0.1331, 0.9244], ["O", "2a", 0.1764, 0.7065, 0.79], ["O", "2a", 0.4138, 0.9645, 0.4088], ["O", "2a", 0.4811, 0.0869, 0.8287]], "relaxed_in": "r²SCAN", "starting_structure": "a measured one from the Crystallography Open Database"}, "values": {"band_gap_by_QSGW_with_the_vertex_in_eV": 10.94, "least_direct_gap_by_QSGW_with_the_vertex_in_eV": 10.94}, "notes_on_the_results": {"notes": ["Band gap by QSGW with the vertex: 10.94 eV, direct, at Γ. Other k-points, in another valley or along a flat band, lie so near an edge in energy that whether the gap is direct is too close to tell.", "Between the two edge states HSE06 gives a gap of 7.70 eV, one step of GW from it gives 10.24, QSGW gives 11.52 and QSGW with the vertex gives 10.94."], "on_the_method": {"uncertainty_of_the_calculation": {"band gap": "0.49 eV"}}}, "run_times": {"this_calculation": ["Our DFT code, G₀W₀@HSE06 quasiparticle energies with their ground state (20 atoms, 16 k-points, 508 bands, 100 eV screening cutoff): 10 min on 4 vCPUs (AMD EPYC).", "Our DFT code, G₀W₀@HSE06 quasiparticle energies with their ground state (20 atoms, 32 k-points, 508 bands, 100 eV screening cutoff): 12 min on 16 vCPUs (AMD EPYC).", "Our DFT code, G₀W₀@r²SCAN quasiparticle energies with their ground state, 3 runs (20 atoms, 4 k-points): from 35 s (508 bands, 100 eV screening cutoff) to 3.6 min (1,028 bands, 165 eV screening cutoff) on 4 vCPUs (AMD EPYC), summing to 5.4 min.", "Our DFT code, G₀W₀@r²SCAN quasiparticle energies with their ground state (20 atoms, 4 k-points, 1,991 bands, 260 eV screening cutoff): 6.5 min on 16 vCPUs (Intel Xeon).", "Our DFT code, r²SCAN single point with band energies, 2 runs (20 atoms, 48 k-points): 10 s (bands at 10 k-points) and 12 s (bands at 3 k-points) on 4 vCPUs."]}}